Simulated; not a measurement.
{"formula": "Mo4Ir5Zn", "space_group": "P4/mmm", "property": "plasma frequency and Fermi velocity", "method": {"name": "r²SCAN", "program": "The DFT code and BoltzTraP2 26.3.1", "known_error": "In our tests on 28 metals, its plasma frequencies missed the measured ones by 13% in the median and were mostly too high, most of all in the magnets Fe and FeSn, at 1.7 and 2.6 times the measured."}, "notes": ["BoltzTraP2 interpolated the bands from 918 irreducible k-points. The sums over the Fermi surface are at 300 K, without spin–orbit coupling. The plasma frequency is Drude's, unscreened. All electrons are taken to have one mean free path λ, which isn't calculated. Correlations that make electrons heavier are left out."], "structure": {"cell": {"a": 2.775, "c": 18.88}, "sites": [["Mo", "2g", 0, 0, 0.1027], ["Mo", "2g", 0, 0, 0.3082], ["Ir", "1c", 0.5, 0.5, 0], ["Ir", "2h", 0.5, 0.5, 0.2039], ["Ir", "2h", 0.5, 0.5, 0.4043], ["Zn", "1b", 0, 0, 0.5]], "relaxed_in": "r²SCAN", "starting_structure": "a calculated one from the Alexandria database"}, "values": {"plasma_frequency_eV": 6.56, "rms_fermi_velocity_1e5_m_per_s": 7.13, "resistivity_times_mean_free_path_1e-16_ohm_m2": 8.59, "lowest_plasma_frequency_eV": 5.03, "highest_plasma_frequency_eV": 7.21, "resistivity_times_mean_free_path_along_best_axis_1e-16_ohm_m2": 7.08, "resistivity_times_mean_free_path_along_worst_axis_1e-16_ohm_m2": 15.0}, "ground_state": {"method": "r²SCAN", "program": "dft", "energy_above_hull_meV_per_atom": 16, "magnetic_order": "none"}, "notes_on_the_results": {"notes": ["The plasma frequency is 7.21 eV in the ab plane and 5.03 along c, with a root mean square of 6.56. On their own k-mesh, these sums have 0.47 states per eV and atom at the Fermi level.", "The resistivity times λ is 7.08 × 10⁻¹⁶ Ω m² in the ab plane and 15.0 along c, with a harmonic mean of 8.59."]}, "run_times": {"this_property": ["r²SCAN single point with band energies (10 atoms, 392 k-points, bands at 77 k-points): 24 s on 4 vCPUs (AMD EPYC).", "r²SCAN single point with band energies, 6 runs (10 atoms, 392 k-points): from 12 s (bands at 165 k-points) to 32 s (bands at 918 k-points) on 16 vCPUs (AMD EPYC), summing to 1.7 min.", "BoltzTraP2, band interpolation and Boltzmann transport, 4 runs (10 atoms, 14 bands): from 13 s (77 irreducible k-points) to 30 s (918 irreducible k-points) on 4 vCPUs (AMD EPYC), summing to 77 s.", "Together these used 34 vCPU-minutes."]}}